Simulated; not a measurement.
{"formula": "Yb3SbBr3", "space_group": "Pm-3m", "property": "optical response and colour of a metal", "method": {"name": "r²SCAN+rVV10", "program": "dft", "known_error": "In our tests on 21 metals, its reflectance near 633 nm missed the measured one by 4 percentage points in the median, but by 19 to 28 in copper, TiN and AuAl₂, and in an earlier test by 38 in VN."}, "notes": ["The spectrum is that of independent particles, without local fields or spin–orbit coupling. The free electrons' damping isn't calculated, but taken as 0.1 eV. The transitions between bands are smeared by 0.1 eV, and their lifetimes, which would smooth peaks and dips, are left out.", "A reflectance is a flat surface's at normal incidence, and the colour is that of its mirror reflection in daylight. They and ε are means over polarisations. The film is free-standing and has that mean ε, and the sunlight is AM1.5G. The sphere is far smaller than the wavelength, and a value for a range is a mean over photon energy.", "Correlation, which makes the electrons of a narrow f band heavier, is left out, so the real plasma energies are probably lower. r²SCAN+rVV10 misplaces the f levels of Yb, so the transitions from or to them are unreliable.", "The remaining notes are on the crystal's structure and ground state.", "r²SCAN binds trivalent Yb too weakly, by about 0.6 eV for each Yb atom beyond its usual error, and divalent YbCl₂ by 0.4, in our tests against measurement."], "caution": "Some of these results are doubtful; see the notes after them.", "values": {"unscreened_plasma_energy_of_free_electrons_eV": null, "lowest_plasmon_eV": null, "interband_onset_eV": null, "reflectance_percent": {"450 nm": 19, "550 nm": 21, "633 nm": 19, "650 nm": 18}, "permittivity_at_633_nm": {"ε1": 6.0, "ε2": 2.0}, "interband_ε2": {"0.5 eV": 13, "0.75 eV": 6.7, "1 eV": 4.2, "1.25 eV": 3.0, "1.5 eV": 2.2, "2 eV": 2.2, "3 eV": 3.4, "5 eV": 3.6}, "colour_CIELAB": {"L*": 53, "a*": -3, "b*": 2, "C*": 4}, "sunlight_absorbed_by_an_opaque_piece_percent": 80, "daylight_through_a_10_nm_film_percent": 70, "absorption_of_a_small_sphere_in_water_um2_per_um3": {"400 to 700 nm": 9.1, "700 to 1350 nm": 5.9}, "mean_interband_ε2_from_800_to_2500_nm": 5.1}, "structure": {"cell": {"a": 5.984}, "sites": [["Yb", "3c", 0, 0.5, 0.5], ["Sb", "1b", 0.5, 0.5, 0.5], ["Br", "3d", 0.5, 0, 0]], "relaxed_in": "r²SCAN+rVV10", "starting_structure": "a calculated one from the Open Quantum Materials Database"}, "ground_state": {"method": "r²SCAN+rVV10", "program": "dft", "energy_above_hull_meV_per_atom": 17, "magnetic_order": "none"}, "notes_on_the_results": {"notes": ["In this method it is a semimetal, whose few free carriers depend on how the Fermi level is smeared. Their plasma energy comes out about 0.3 eV, which is too rough to count as a value, and the plasmon gets none either.", "Up to 8 eV, the mean ε₂ of the transitions between bands has local peaks of 5.2 at 5.5 eV and 5.2 at 7.0 eV. It is already over 1 at 0.3 eV, the lowest energy that is looked at, so no onset is given.", "Between 0.5 and 5 eV, a small sphere of it in water absorbs with its most prominent peak at 0.95 eV, where its cross-section for each volume is 7.1 μm² per μm³ and ε is 3.2 + 4.6i. By 5 eV that cross-section has risen further, to 28. The sphere's plasmon needs ε₁ near −3.5 and a small ε₂.", "The remaining notes are on the crystal's structure and ground state.", "r²SCAN puts ytterbium's filled 4f states too high, which often closes a gap. In that functional the crystal's electrons nearly fill whole bands, so the real one may well be a semiconductor.", "Spin–orbit coupling takes the ground state's density of states at the Fermi level from 0.09 to 5.19 per eV per atom. So large a change may come from a sharp peak, and is then unreliable."]}, "run_times": {"this_property": ["r²SCAN+rVV10 single point with independent-particle optics (7 atoms, 250 k-points, 127 bands, k·p interpolation between the k-points): 46 s on 4 vCPUs (Intel Xeon)."]}}